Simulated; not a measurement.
{"formula": "BaLaAs2S6", "space_group": "P2_1/c", "property": "electric field gradients and quadrupole couplings", "method": {"name": "r²SCAN+rVV10", "program": "dft", "known_error": "In our tests on 74 crystals, 83 quadrupole couplings of various elements lay typically 10% from the measured ones, and within 25% four times in five, though small ones can be far off."}, "notes": ["The gradients are for atoms at rest. Vzz is the tensor's principal value of largest size. A coupling is the size of eQVzz/h, for the isotope's tabulated quadrupole moment Q (Stone, IAEA, INDC(NDS)-0833, 2021). A site's number counts its element's sites in the structure's order.", "The remaining notes are on the crystal's structure and ground state.", "The gap in r²SCAN+rVV10 is typically 20 to 30% too narrow, by our tests."], "values": {"sites": {"Ba": {"Vzz_1e21_V_per_m2": 6.83, "asymmetry": 0.46, "isotope": "137Ba", "quadrupole_coupling_size_MHz": 39.0, "highest_NQR_line_MHz": 20.2}, "La": {"Vzz_1e21_V_per_m2": -8.85, "asymmetry": 0.73, "isotope": "139La", "quadrupole_coupling_size_MHz": 44.1, "highest_NQR_line_MHz": 8.91}, "As1": {"Vzz_1e21_V_per_m2": -15.3, "asymmetry": 0.21, "Vzz_axis": "at 49° to its shortest bond (to S)", "isotope": "75As", "quadrupole_coupling_size_MHz": 115, "highest_NQR_line_MHz": 57.9}, "As2": {"Vzz_1e21_V_per_m2": -16.1, "asymmetry": 0.45, "Vzz_axis": "at 46° to its shortest bond (to S)", "isotope": "75As", "quadrupole_coupling_size_MHz": 121, "highest_NQR_line_MHz": 62.4}, "S1": {"Vzz_1e21_V_per_m2": 25.3, "asymmetry": 0.22, "isotope": "33S", "quadrupole_coupling_size_MHz": 42.4, "highest_NQR_line_MHz": 21.4}, "S2": {"Vzz_1e21_V_per_m2": 16.1, "asymmetry": 0.05, "isotope": "33S", "quadrupole_coupling_size_MHz": 27.1, "highest_NQR_line_MHz": 13.5}, "S3": {"Vzz_1e21_V_per_m2": 13.4, "asymmetry": 0.03, "isotope": "33S", "quadrupole_coupling_size_MHz": 22.5, "highest_NQR_line_MHz": 11.2}, "S4": {"Vzz_1e21_V_per_m2": 13.8, "asymmetry": 0.15, "isotope": "33S", "quadrupole_coupling_size_MHz": 23.2, "highest_NQR_line_MHz": 11.7}, "S5": {"Vzz_1e21_V_per_m2": -15.6, "asymmetry": 0.54, "isotope": "33S", "quadrupole_coupling_size_MHz": 26.1, "highest_NQR_line_MHz": 13.7}, "S6": {"Vzz_1e21_V_per_m2": 15.9, "asymmetry": 0.08, "isotope": "33S", "quadrupole_coupling_size_MHz": 26.7, "highest_NQR_line_MHz": 13.4}}}, "structure": {"cell": {"a": 4.368, "b": 14.414, "c": 15.659, "beta": 93.63}, "sites": [["Ba", "4e", 0.2338, 0.1939, 0.1816], ["La", "4e", 0.2881, 0.1303, 0.9064], ["As", "4e", 0.3423, 0.5431, 0.8042], ["As", "4e", 0.3821, 0.6402, 0.0142], ["S", "4e", 0.1578, 0.0106, 0.0536], ["S", "4e", 0.2394, 0.1685, 0.3869], ["S", "4e", 0.2466, 0.6757, 0.7229], ["S", "4e", 0.2662, 0.7108, 0.4712], ["S", "4e", 0.2942, 0.0989, 0.5949], ["S", "4e", 0.3291, 0.5226, 0.2835]], "relaxed_in": "r²SCAN+rVV10", "starting_structure": "a guess, made by putting other elements into another crystal's structure, and relaxing or resizing it with learned potentials"}, "ground_state": {"method": "r²SCAN+rVV10", "program": "dft", "energy_above_hull_meV_per_atom": 0, "magnetic_order": "none"}, "notes_on_the_results": {"notes": ["By Löwdin's projections, As1's p orbital along the axis of Vzz holds 1.06 electrons, and the two across it 0.81 each on average; As2's p orbital along the axis of Vzz holds 1.06 electrons, and the two across it 0.81 each on average. These counts move charge from anions to cations, so they compare only between sites with like neighbours, and to about 0.03 electron. In our tests such counts followed large changes of a gradient, but not always those of about 10%."]}, "run_times": {"this_property": ["r²SCAN+rVV10 single point with electric field gradients (40 atoms, 40 k-points): 37 s on 16 vCPUs (AMD EPYC).", "r²SCAN+rVV10 single point (40 atoms, 40 k-points): 52 s on 16 vCPUs (AMD EPYC).", "Together these used 24 vCPU-minutes."]}}